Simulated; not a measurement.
{"series": "XPS shifts: oxygen vacancies in amorphous In–Ga–Zn oxide (In:Ga:Zn = 10:1:1)", "what_changes": "the site", "about": "These values are gathered from the members' own records, and the series may have further members that aren't given here. A pair of members is compared in the methods that have both. The methods disagree on it if two put it in opposite orders, each by more than any stated margin, and it's otherwise too close to tell if one is within that margin. Signs are counted likewise. A percentage is null where the mean size is within the margin. Agreement between methods doesn't show that they're right.", "quantities": [{"quantity": "the change from the perfect film in the mean initial-state shift of the O within 4 Å of the defect at charge 0, in eV", "methods_and_checks": ["Plane-wave PAW DFT in VASP 6.6.1, with the potentials In_d, Ga_d_GW, Zn, O and H, at 450 eV, in a periodic amorphous cell of about 72 metal atoms, made self-consistent at the one k-point (¼, ¼, ¼). Each run begins with a rough one in PBEsol, which in a charged cell gives a BRMIX warning, as it starts from neutral atoms. Every run is a single point at a structure that r²SCAN relaxed in our DFT code, in a cell that a learned potential had quenched. A defect's structure is a minimum from a search about one site. It needn't be the lowest there, nor its charge the stable one. The cell has one defect for about 100 O, and a uniform background cancels any charge. Its O are matched to the perfect film's by the least movement, which also names any vacant site, and a distance from the defect is from the nearest of that site and its H. r²SCAN and LAK are meta-GGAs, and HSE06 is a screened hybrid. A shift is a core electron's binding energy, as XPS sees it, less its element's mean in the perfect cell. An initial-state shift has no hole, and is that of the depth of r²SCAN's 1s level, for the metals too. A shift with the hole comes from the cost in total energy of taking an electron from one atom's O 1s, In 3d, Ga 2p or Zn 2p shell and out of the cell, while the valence electrons relax, without spin, and the atoms and the other core electrons are held. That cost less the 1s level's depth is set against its mean over eight O, or two atoms of that metal, drawn at random from the perfect cell, and the difference is added to the initial-state shift. A defect's cell is aligned with the perfect one on the levels of the half of the atoms that lie furthest from the defect. The atoms described are any hydroxyl's O, the nearest metal to any H on metal and, where electrons are trapped, the nearby metal or pair of metals whose spheres gain most s electrons in r²SCAN. Beside an H, those must also match the metals that hold the electrons in our DFT code. If that leaves no O or no metal, the most changed one is added, which is that within 4 Å whose 1s level the defect moves most, up or down. In, Ga and Zn count as bonded to O within 2.65, 2.35 and 2.5 Å, and to H within 2.45, 2.2 and 2.25, and H to O within 1.3. An initial-state shift can have the wrong sign beside a defect: in our first 450 or so defects, r²SCAN's hole added 0.4 to 1.0 eV at a hydroxyl, and took 0.3 to 1.0 eV from a metal with trapped electrons, 0.2 ± 0.1 from a hydride's metal and 0.1 ± 0.2 from an O beside a vacancy. Beside a charged defect that was alone, with no free carriers, the shifts would be roughly 0.2 eV higher for each positive charge and lower for each negative one, which can be 100% of them, and that isn't added. The few drawn atoms leave the zero of the shifts with a hole unsure by about 0.04 eV, or 8% of a shift of 0.5 eV. In five defects' cells, a cutoff of 600 eV or four k-points moved r²SCAN's shifts by at most 0.01 eV, or 2% of their mean size. Between gases, such shifts were within about 5% of those of PySCF with all electrons, though each metal had only two or three gases. No larger cell was tried, and no second code has repeated a film. Against hydroxyls' measured O 1s shifts in eight crystalline hydroxides and oxyhydroxides, r²SCAN's were 14% (0.16 eV) off on average, mostly too small, which passes our bar of 25%. LAK's and HSE06's were 12% off. In amorphous InGaZnO₄, ZnGa₂O₄ and ZnAl₂O₄, seven separations of O 1s from a metal's line, less the same in that metal's own oxide, were 92% (0.23 eV) off in r²SCAN, which misses that bar, though the sources themselves scatter by 0.1 to 0.3 eV. The shifts of metal–metal bonds in GaSe and InSe had the right sign and were 33% too small, but are too few for a test. No shift at a vacancy or a hydride was checked."], "members": [{"member": "cell 1, site 130", "note": "Its form is shallow in r²SCAN, and may ionise in a larger cell.", "r²SCAN": 0.06}, {"member": "cell 1, site 141", "r²SCAN": 0.03}, {"member": "cell 1, site 161"}, {"member": "cell 2, site 141", "note": "Its form is shallow in r²SCAN, and may ionise in a larger cell.", "r²SCAN": 0.01}, {"member": "cell 2, site 75", "note": "Its form is shallow in r²SCAN, and may ionise in a larger cell.", "r²SCAN": -0.02}, {"member": "cell 2, site 94", "note": "Its form is shallow in r²SCAN, and may ionise in a larger cell.", "r²SCAN": 0.08}, {"member": "cell 3, site 114", "r²SCAN": -0.07}, {"member": "cell 3, site 150", "note": "Its form is shallow in r²SCAN, and may ionise in a larger cell.", "r²SCAN": 0.07}, {"member": "cell 3, site 85", "r²SCAN": 0.09}, {"member": "cell 3, site 87", "note": "Its form is shallow in r²SCAN, and may ionise in a larger cell.", "r²SCAN": 0.07}, {"member": "cell 4, site 117", "r²SCAN": -0.01}, {"member": "cell 4, site 123", "note": "Its form is shallow in r²SCAN, and may ionise in a larger cell.", "r²SCAN": 0.07}, {"member": "cell 4, site 130", "note": "Its form is shallow in r²SCAN, and may ionise in a larger cell.", "r²SCAN": 0.07}, {"member": "cell 4, site 170", "note": "Its form leaves a lasting rearrangement of the film. Its form lies over another that a wider search found at its site.", "r²SCAN": 0.08}, {"note": "Its form is shallow in r²SCAN, and may ionise in a larger cell. Its form leaves a lasting rearrangement of the film.", "r²SCAN": 0.06}, {"member": "cell 5, site 167", "r²SCAN": -0.05}, {"member": "cell 5, site 176", "r²SCAN": 0.15}, {"member": "cell 5, site 78", "r²SCAN": -0.02}, {"member": "cell 5, site 95", "r²SCAN": 0.02}, {"member": "cell 6, site 122", "note": "Its form is shallow in r²SCAN, and may ionise in a larger cell.", "r²SCAN": -0.04}, {"member": "cell 6, site 125", "note": "Its form is shallow in r²SCAN, and may ionise in a larger cell.", "r²SCAN": 0.0}, {"member": "cell 6, site 133", "r²SCAN": 0.04}, {"member": "cell 6, site 79", "r²SCAN": 0.05}, {"member": "cell 7, site 116", "note": "Its form leaves a lasting rearrangement of the film. Its form relaxes to another structure in HSE06.", "r²SCAN": -0.04}, {"member": "cell 7, site 121", "note": "Its form leaves a lasting rearrangement of the film.", "r²SCAN": 0.17}, {"member": "cell 7, site 128", "r²SCAN": 0.02}]}, {"quantity": "the change from the perfect film in the number of the cell's O with an initial-state shift of over +0.8 eV at charge 0", "methods_and_checks": ["Plane-wave PAW DFT in VASP 6.6.1, with the potentials In_d, Ga_d_GW, Zn, O and H, at 450 eV, in a periodic amorphous cell of about 72 metal atoms, made self-consistent at the one k-point (¼, ¼, ¼). Each run begins with a rough one in PBEsol, which in a charged cell gives a BRMIX warning, as it starts from neutral atoms. Every run is a single point at a structure that r²SCAN relaxed in our DFT code, in a cell that a learned potential had quenched. A defect's structure is a minimum from a search about one site. It needn't be the lowest there, nor its charge the stable one. The cell has one defect for about 100 O, and a uniform background cancels any charge. Its O are matched to the perfect film's by the least movement, which also names any vacant site, and a distance from the defect is from the nearest of that site and its H. r²SCAN and LAK are meta-GGAs, and HSE06 is a screened hybrid. A shift is a core electron's binding energy, as XPS sees it, less its element's mean in the perfect cell. An initial-state shift has no hole, and is that of the depth of r²SCAN's 1s level, for the metals too. A shift with the hole comes from the cost in total energy of taking an electron from one atom's O 1s, In 3d, Ga 2p or Zn 2p shell and out of the cell, while the valence electrons relax, without spin, and the atoms and the other core electrons are held. That cost less the 1s level's depth is set against its mean over eight O, or two atoms of that metal, drawn at random from the perfect cell, and the difference is added to the initial-state shift. A defect's cell is aligned with the perfect one on the levels of the half of the atoms that lie furthest from the defect. The atoms described are any hydroxyl's O, the nearest metal to any H on metal and, where electrons are trapped, the nearby metal or pair of metals whose spheres gain most s electrons in r²SCAN. Beside an H, those must also match the metals that hold the electrons in our DFT code. If that leaves no O or no metal, the most changed one is added, which is that within 4 Å whose 1s level the defect moves most, up or down. In, Ga and Zn count as bonded to O within 2.65, 2.35 and 2.5 Å, and to H within 2.45, 2.2 and 2.25, and H to O within 1.3. An initial-state shift can have the wrong sign beside a defect: in our first 450 or so defects, r²SCAN's hole added 0.4 to 1.0 eV at a hydroxyl, and took 0.3 to 1.0 eV from a metal with trapped electrons, 0.2 ± 0.1 from a hydride's metal and 0.1 ± 0.2 from an O beside a vacancy. Beside a charged defect that was alone, with no free carriers, the shifts would be roughly 0.2 eV higher for each positive charge and lower for each negative one, which can be 100% of them, and that isn't added. The few drawn atoms leave the zero of the shifts with a hole unsure by about 0.04 eV, or 8% of a shift of 0.5 eV. In five defects' cells, a cutoff of 600 eV or four k-points moved r²SCAN's shifts by at most 0.01 eV, or 2% of their mean size. Between gases, such shifts were within about 5% of those of PySCF with all electrons, though each metal had only two or three gases. No larger cell was tried, and no second code has repeated a film. Against hydroxyls' measured O 1s shifts in eight crystalline hydroxides and oxyhydroxides, r²SCAN's were 14% (0.16 eV) off on average, mostly too small, which passes our bar of 25%. LAK's and HSE06's were 12% off. In amorphous InGaZnO₄, ZnGa₂O₄ and ZnAl₂O₄, seven separations of O 1s from a metal's line, less the same in that metal's own oxide, were 92% (0.23 eV) off in r²SCAN, which misses that bar, though the sources themselves scatter by 0.1 to 0.3 eV. The shifts of metal–metal bonds in GaSe and InSe had the right sign and were 33% too small, but are too few for a test. No shift at a vacancy or a hydride was checked."], "members": [{"member": "cell 1, site 130", "note": "Its form is shallow in r²SCAN, and may ionise in a larger cell.", "r²SCAN": 0.0}, {"member": "cell 1, site 141", "r²SCAN": 0.0}, {"member": "cell 1, site 161", "r²SCAN": -1.0}, {"member": "cell 2, site 141", "note": "Its form is shallow in r²SCAN, and may ionise in a larger cell.", "r²SCAN": 0.0}, {"member": "cell 2, site 75", "note": "Its form is shallow in r²SCAN, and may ionise in a larger cell.", "r²SCAN": -1.0}, {"member": "cell 2, site 94", "note": "Its form is shallow in r²SCAN, and may ionise in a larger cell.", "r²SCAN": 0.0}, {"member": "cell 3, site 114", "r²SCAN": 0.0}, {"member": "cell 3, site 150", "note": "Its form is shallow in r²SCAN, and may ionise in a larger cell.", "r²SCAN": 0.0}, {"member": "cell 3, site 85", "r²SCAN": 0.0}, {"member": "cell 3, site 87", "note": "Its form is shallow in r²SCAN, and may ionise in a larger cell.", "r²SCAN": 1.0}, {"member": "cell 4, site 117", "r²SCAN": -1.0}, {"member": "cell 4, site 123", "note": "Its form is shallow in r²SCAN, and may ionise in a larger cell.", "r²SCAN": 0.0}, {"member": "cell 4, site 130", "note": "Its form is shallow in r²SCAN, and may ionise in a larger cell.", "r²SCAN": 0.0}, {"member": "cell 4, site 170", "note": "Its form leaves a lasting rearrangement of the film. Its form lies over another that a wider search found at its site.", "r²SCAN": -1.0}, {"note": "Its form is shallow in r²SCAN, and may ionise in a larger cell. Its form leaves a lasting rearrangement of the film.", "r²SCAN": -1.0}, {"member": "cell 5, site 167", "r²SCAN": 0.0}, {"member": "cell 5, site 176", "r²SCAN": 0.0}, {"member": "cell 5, site 78", "r²SCAN": 0.0}, {"member": "cell 5, site 95", "r²SCAN": 0.0}, {"member": "cell 6, site 122", "note": "Its form is shallow in r²SCAN, and may ionise in a larger cell.", "r²SCAN": 0.0}, {"member": "cell 6, site 125", "note": "Its form is shallow in r²SCAN, and may ionise in a larger cell.", "r²SCAN": 0.0}, {"member": "cell 6, site 133", "r²SCAN": 0.0}, {"member": "cell 6, site 79", "r²SCAN": 0.0}, {"member": "cell 7, site 116", "note": "Its form leaves a lasting rearrangement of the film. Its form relaxes to another structure in HSE06.", "r²SCAN": -1.0}, {"member": "cell 7, site 121", "note": "Its form leaves a lasting rearrangement of the film.", "r²SCAN": 2.0}, {"member": "cell 7, site 128", "r²SCAN": 1.0}]}, {"quantity": "the change from the perfect film in the mean initial-state shift of the O within 4 Å of the defect at charge +2, in eV", "methods_and_checks": ["Plane-wave PAW DFT in VASP 6.6.1, with the potentials In_d, Ga_d_GW, Zn, O and H, at 450 eV, in a periodic amorphous cell of about 72 metal atoms, made self-consistent at the one k-point (¼, ¼, ¼). Each run begins with a rough one in PBEsol, which in a charged cell gives a BRMIX warning, as it starts from neutral atoms. Every run is a single point at a structure that r²SCAN relaxed in our DFT code, in a cell that a learned potential had quenched. A defect's structure is a minimum from a search about one site. It needn't be the lowest there, nor its charge the stable one. The cell has one defect for about 100 O, and a uniform background cancels any charge. Its O are matched to the perfect film's by the least movement, which also names any vacant site, and a distance from the defect is from the nearest of that site and its H. r²SCAN and LAK are meta-GGAs, and HSE06 is a screened hybrid. A shift is a core electron's binding energy, as XPS sees it, less its element's mean in the perfect cell. An initial-state shift has no hole, and is that of the depth of r²SCAN's 1s level, for the metals too. A shift with the hole comes from the cost in total energy of taking an electron from one atom's O 1s, In 3d, Ga 2p or Zn 2p shell and out of the cell, while the valence electrons relax, without spin, and the atoms and the other core electrons are held. That cost less the 1s level's depth is set against its mean over eight O, or two atoms of that metal, drawn at random from the perfect cell, and the difference is added to the initial-state shift. A defect's cell is aligned with the perfect one on the levels of the half of the atoms that lie furthest from the defect. The atoms described are any hydroxyl's O, the nearest metal to any H on metal and, where electrons are trapped, the nearby metal or pair of metals whose spheres gain most s electrons in r²SCAN. Beside an H, those must also match the metals that hold the electrons in our DFT code. If that leaves no O or no metal, the most changed one is added, which is that within 4 Å whose 1s level the defect moves most, up or down. In, Ga and Zn count as bonded to O within 2.65, 2.35 and 2.5 Å, and to H within 2.45, 2.2 and 2.25, and H to O within 1.3. An initial-state shift can have the wrong sign beside a defect: in our first 450 or so defects, r²SCAN's hole added 0.4 to 1.0 eV at a hydroxyl, and took 0.3 to 1.0 eV from a metal with trapped electrons, 0.2 ± 0.1 from a hydride's metal and 0.1 ± 0.2 from an O beside a vacancy. Beside a charged defect that was alone, with no free carriers, the shifts would be roughly 0.2 eV higher for each positive charge and lower for each negative one, which can be 100% of them, and that isn't added. The few drawn atoms leave the zero of the shifts with a hole unsure by about 0.04 eV, or 8% of a shift of 0.5 eV. In five defects' cells, a cutoff of 600 eV or four k-points moved r²SCAN's shifts by at most 0.01 eV, or 2% of their mean size. Between gases, such shifts were within about 5% of those of PySCF with all electrons, though each metal had only two or three gases. No larger cell was tried, and no second code has repeated a film. Against hydroxyls' measured O 1s shifts in eight crystalline hydroxides and oxyhydroxides, r²SCAN's were 14% (0.16 eV) off on average, mostly too small, which passes our bar of 25%. LAK's and HSE06's were 12% off. In amorphous InGaZnO₄, ZnGa₂O₄ and ZnAl₂O₄, seven separations of O 1s from a metal's line, less the same in that metal's own oxide, were 92% (0.23 eV) off in r²SCAN, which misses that bar, though the sources themselves scatter by 0.1 to 0.3 eV. The shifts of metal–metal bonds in GaSe and InSe had the right sign and were 33% too small, but are too few for a test. No shift at a vacancy or a hydride was checked."], "members": [{"member": "cell 1, site 130", "note": "Its form lies over another that a wider search found at its site.", "r²SCAN": 0.18}, {"r²SCAN": 0.29}, {"member": "cell 1, site 137"}, {"member": "cell 1, site 141", "r²SCAN": 0.18}, {"member": "cell 1, site 161", "r²SCAN": 0.28}, {"member": "cell 2, site 141", "r²SCAN": 0.07}, {"member": "cell 2, site 75", "note": "Its form leaves a lasting rearrangement of the film.", "r²SCAN": 0.12}, {"member": "cell 2, site 77", "r²SCAN": 0.28}, {"member": "cell 2, site 94", "note": "Its form leaves a lasting rearrangement of the film.", "r²SCAN": -0.01}, {"member": "cell 3, site 114", "r²SCAN": 0.07}, {"member": "cell 3, site 150", "r²SCAN": 0.14}, {"member": "cell 3, site 85", "note": "Its form lies over another that a wider search found at its site.", "r²SCAN": 0.16}, {"member": "cell 3, site 85, from a later search", "r²SCAN": 0.08}, {"member": "cell 3, site 87", "r²SCAN": 0.2}, {"member": "cell 4, site 117", "r²SCAN": 0.19}, {"member": "cell 4, site 123"}, {"member": "cell 4, site 130", "note": "Its form lies over another that a wider search found at its site.", "r²SCAN": 0.41}, {"note": "Its form leaves a lasting rearrangement of the film."}, {"member": "cell 4, site 170", "note": "Its form leaves a lasting rearrangement of the film. Its form relaxes to another structure in HSE06.", "r²SCAN": 0.14}, {"member": "cell 5, site 167", "note": "Its form leaves a lasting rearrangement of the film. Its form lies over another that a wider search found at its site. Its form relaxes to another structure in HSE06.", "r²SCAN": 0.07}, {"member": "cell 5, site 176", "r²SCAN": 0.28}, {"member": "cell 5, site 78", "note": "Its form lies over another that a wider search found at its site.", "r²SCAN": 0.18}, {"member": "cell 5, site 95", "note": "Its form leaves a lasting rearrangement of the film. Its form lies over another that a wider search found at its site.", "r²SCAN": -0.05}, {"member": "cell 5, site 95, from a later search", "r²SCAN": 0.12}, {"member": "cell 6, site 122", "r²SCAN": 0.05}, {"member": "cell 6, site 125", "note": "Its form leaves a lasting rearrangement of the film.", "r²SCAN": 0.02}, {"member": "cell 6, site 133", "r²SCAN": 0.28}, {"member": "cell 6, site 79", "note": "Its form lies over another that a wider search found at its site.", "r²SCAN": 0.08}, {"member": "cell 6, site 79, from a later search", "note": "Its form leaves a lasting rearrangement of the film.", "r²SCAN": -0.07}, {"member": "cell 7, site 116", "note": "Its form leaves a lasting rearrangement of the film.", "r²SCAN": 0.12}, {"member": "cell 7, site 121", "r²SCAN": 0.24}, {"member": "cell 7, site 128", "r²SCAN": 0.23}, {"member": "cell 7, site 153"}]}, {"quantity": "the change from the perfect film in the number of the cell's O with an initial-state shift of over +0.8 eV at charge +2", "methods_and_checks": ["Plane-wave PAW DFT in VASP 6.6.1, with the potentials In_d, Ga_d_GW, Zn, O and H, at 450 eV, in a periodic amorphous cell of about 72 metal atoms, made self-consistent at the one k-point (¼, ¼, ¼). Each run begins with a rough one in PBEsol, which in a charged cell gives a BRMIX warning, as it starts from neutral atoms. Every run is a single point at a structure that r²SCAN relaxed in our DFT code, in a cell that a learned potential had quenched. A defect's structure is a minimum from a search about one site. It needn't be the lowest there, nor its charge the stable one. The cell has one defect for about 100 O, and a uniform background cancels any charge. Its O are matched to the perfect film's by the least movement, which also names any vacant site, and a distance from the defect is from the nearest of that site and its H. r²SCAN and LAK are meta-GGAs, and HSE06 is a screened hybrid. A shift is a core electron's binding energy, as XPS sees it, less its element's mean in the perfect cell. An initial-state shift has no hole, and is that of the depth of r²SCAN's 1s level, for the metals too. A shift with the hole comes from the cost in total energy of taking an electron from one atom's O 1s, In 3d, Ga 2p or Zn 2p shell and out of the cell, while the valence electrons relax, without spin, and the atoms and the other core electrons are held. That cost less the 1s level's depth is set against its mean over eight O, or two atoms of that metal, drawn at random from the perfect cell, and the difference is added to the initial-state shift. A defect's cell is aligned with the perfect one on the levels of the half of the atoms that lie furthest from the defect. The atoms described are any hydroxyl's O, the nearest metal to any H on metal and, where electrons are trapped, the nearby metal or pair of metals whose spheres gain most s electrons in r²SCAN. Beside an H, those must also match the metals that hold the electrons in our DFT code. If that leaves no O or no metal, the most changed one is added, which is that within 4 Å whose 1s level the defect moves most, up or down. In, Ga and Zn count as bonded to O within 2.65, 2.35 and 2.5 Å, and to H within 2.45, 2.2 and 2.25, and H to O within 1.3. An initial-state shift can have the wrong sign beside a defect: in our first 450 or so defects, r²SCAN's hole added 0.4 to 1.0 eV at a hydroxyl, and took 0.3 to 1.0 eV from a metal with trapped electrons, 0.2 ± 0.1 from a hydride's metal and 0.1 ± 0.2 from an O beside a vacancy. Beside a charged defect that was alone, with no free carriers, the shifts would be roughly 0.2 eV higher for each positive charge and lower for each negative one, which can be 100% of them, and that isn't added. The few drawn atoms leave the zero of the shifts with a hole unsure by about 0.04 eV, or 8% of a shift of 0.5 eV. In five defects' cells, a cutoff of 600 eV or four k-points moved r²SCAN's shifts by at most 0.01 eV, or 2% of their mean size. Between gases, such shifts were within about 5% of those of PySCF with all electrons, though each metal had only two or three gases. No larger cell was tried, and no second code has repeated a film. Against hydroxyls' measured O 1s shifts in eight crystalline hydroxides and oxyhydroxides, r²SCAN's were 14% (0.16 eV) off on average, mostly too small, which passes our bar of 25%. LAK's and HSE06's were 12% off. In amorphous InGaZnO₄, ZnGa₂O₄ and ZnAl₂O₄, seven separations of O 1s from a metal's line, less the same in that metal's own oxide, were 92% (0.23 eV) off in r²SCAN, which misses that bar, though the sources themselves scatter by 0.1 to 0.3 eV. The shifts of metal–metal bonds in GaSe and InSe had the right sign and were 33% too small, but are too few for a test. No shift at a vacancy or a hydride was checked."], "members": [{"member": "cell 1, site 130", "note": "Its form lies over another that a wider search found at its site.", "r²SCAN": 1.0}, {"r²SCAN": 2.0}, {"member": "cell 1, site 137", "r²SCAN": -1.0}, {"member": "cell 1, site 141", "r²SCAN": -1.0}, {"member": "cell 1, site 161", "r²SCAN": 0.0}, {"member": "cell 2, site 141", "r²SCAN": -1.0}, {"member": "cell 2, site 75", "note": "Its form leaves a lasting rearrangement of the film.", "r²SCAN": -1.0}, {"member": "cell 2, site 77", "r²SCAN": 0.0}, {"member": "cell 2, site 94", "note": "Its form leaves a lasting rearrangement of the film.", "r²SCAN": -1.0}, {"member": "cell 3, site 114", "r²SCAN": 2.0}, {"member": "cell 3, site 150", "r²SCAN": 0.0}, {"member": "cell 3, site 85", "note": "Its form lies over another that a wider search found at its site.", "r²SCAN": 1.0}, {"member": "cell 3, site 85, from a later search", "r²SCAN": 1.0}, {"member": "cell 3, site 87", "r²SCAN": 1.0}, {"member": "cell 4, site 117", "r²SCAN": 0.0}, {"member": "cell 4, site 123", "r²SCAN": 2.0}, {"member": "cell 4, site 130", "note": "Its form lies over another that a wider search found at its site.", "r²SCAN": 2.0}, {"note": "Its form leaves a lasting rearrangement of the film.", "r²SCAN": 0.0}, {"member": "cell 4, site 170", "note": "Its form leaves a lasting rearrangement of the film. Its form relaxes to another structure in HSE06.", "r²SCAN": -1.0}, {"member": "cell 5, site 167", "note": "Its form leaves a lasting rearrangement of the film. Its form lies over another that a wider search found at its site. Its form relaxes to another structure in HSE06.", "r²SCAN": 0.0}, {"member": "cell 5, site 176", "r²SCAN": 0.0}, {"member": "cell 5, site 78", "note": "Its form lies over another that a wider search found at its site.", "r²SCAN": 0.0}, {"member": "cell 5, site 95", "note": "Its form leaves a lasting rearrangement of the film. Its form lies over another that a wider search found at its site.", "r²SCAN": 1.0}, {"member": "cell 5, site 95, from a later search", "r²SCAN": 0.0}, {"member": "cell 6, site 122", "r²SCAN": 0.0}, {"member": "cell 6, site 125", "note": "Its form leaves a lasting rearrangement of the film.", "r²SCAN": 2.0}, {"member": "cell 6, site 133", "r²SCAN": 0.0}, {"member": "cell 6, site 79", "note": "Its form lies over another that a wider search found at its site.", "r²SCAN": 1.0}, {"member": "cell 6, site 79, from a later search", "note": "Its form leaves a lasting rearrangement of the film.", "r²SCAN": 1.0}, {"member": "cell 7, site 116", "note": "Its form leaves a lasting rearrangement of the film.", "r²SCAN": 1.0}, {"member": "cell 7, site 121", "r²SCAN": 0.0}, {"member": "cell 7, site 128", "r²SCAN": 0.0}, {"member": "cell 7, site 153", "r²SCAN": 0.0}]}, {"quantity": "the In 3d shift of a metal with a share of the trapped electrons at charge 0, with the hole, in eV", "methods_and_checks": ["Plane-wave PAW DFT in VASP 6.6.1, with the potentials In_d, Ga_d_GW, Zn, O and H, at 450 eV, in a periodic amorphous cell of about 72 metal atoms, made self-consistent at the one k-point (¼, ¼, ¼). Each run begins with a rough one in PBEsol, which in a charged cell gives a BRMIX warning, as it starts from neutral atoms. Every run is a single point at a structure that r²SCAN relaxed in our DFT code, in a cell that a learned potential had quenched. A defect's structure is a minimum from a search about one site. It needn't be the lowest there, nor its charge the stable one. The cell has one defect for about 100 O, and a uniform background cancels any charge. Its O are matched to the perfect film's by the least movement, which also names any vacant site, and a distance from the defect is from the nearest of that site and its H. r²SCAN and LAK are meta-GGAs, and HSE06 is a screened hybrid. A shift is a core electron's binding energy, as XPS sees it, less its element's mean in the perfect cell. An initial-state shift has no hole, and is that of the depth of r²SCAN's 1s level, for the metals too. A shift with the hole comes from the cost in total energy of taking an electron from one atom's O 1s, In 3d, Ga 2p or Zn 2p shell and out of the cell, while the valence electrons relax, without spin, and the atoms and the other core electrons are held. That cost less the 1s level's depth is set against its mean over eight O, or two atoms of that metal, drawn at random from the perfect cell, and the difference is added to the initial-state shift. A defect's cell is aligned with the perfect one on the levels of the half of the atoms that lie furthest from the defect. The atoms described are any hydroxyl's O, the nearest metal to any H on metal and, where electrons are trapped, the nearby metal or pair of metals whose spheres gain most s electrons in r²SCAN. Beside an H, those must also match the metals that hold the electrons in our DFT code. If that leaves no O or no metal, the most changed one is added, which is that within 4 Å whose 1s level the defect moves most, up or down. In, Ga and Zn count as bonded to O within 2.65, 2.35 and 2.5 Å, and to H within 2.45, 2.2 and 2.25, and H to O within 1.3. An initial-state shift can have the wrong sign beside a defect: in our first 450 or so defects, r²SCAN's hole added 0.4 to 1.0 eV at a hydroxyl, and took 0.3 to 1.0 eV from a metal with trapped electrons, 0.2 ± 0.1 from a hydride's metal and 0.1 ± 0.2 from an O beside a vacancy. Beside a charged defect that was alone, with no free carriers, the shifts would be roughly 0.2 eV higher for each positive charge and lower for each negative one, which can be 100% of them, and that isn't added. The few drawn atoms leave the zero of the shifts with a hole unsure by about 0.04 eV, or 8% of a shift of 0.5 eV. In five defects' cells, a cutoff of 600 eV or four k-points moved r²SCAN's shifts by at most 0.01 eV, or 2% of their mean size. Between gases, such shifts were within about 5% of those of PySCF with all electrons, though each metal had only two or three gases. No larger cell was tried, and no second code has repeated a film. Against hydroxyls' measured O 1s shifts in eight crystalline hydroxides and oxyhydroxides, r²SCAN's were 14% (0.16 eV) off on average, mostly too small, which passes our bar of 25%. LAK's and HSE06's were 12% off. In amorphous InGaZnO₄, ZnGa₂O₄ and ZnAl₂O₄, seven separations of O 1s from a metal's line, less the same in that metal's own oxide, were 92% (0.23 eV) off in r²SCAN, which misses that bar, though the sources themselves scatter by 0.1 to 0.3 eV. The shifts of metal–metal bonds in GaSe and InSe had the right sign and were 33% too small, but are too few for a test. No shift at a vacancy or a hydride was checked."], "members": [{"note": "Its form is shallow in r²SCAN, and may ionise in a larger cell.", "r²SCAN": -0.16, "LAK": -0.19, "HSE06": -0.23}, {"note": "Its form is shallow in r²SCAN, and may ionise in a larger cell.", "r²SCAN": -0.06, "LAK": -0.05, "HSE06": -0.17}, {"r²SCAN": -0.35, "LAK": -0.37, "HSE06": -0.4}, {"r²SCAN": -0.14, "LAK": -0.15, "HSE06": -0.2}, {"r²SCAN": 0.02, "LAK": -0.01, "HSE06": -0.01}, {"r²SCAN": -0.1, "HSE06": -0.17}, {"note": "Its form is shallow in r²SCAN, and may ionise in a larger cell.", "LAK": -0.3, "HSE06": -0.37}, {"note": "Its form is shallow in r²SCAN, and may ionise in a larger cell.", "r²SCAN": -0.69, "LAK": -0.78, "HSE06": -0.85}, {"member": "cell 2, site 75, In 52 (4 O)", "note": "Its form is shallow in r²SCAN, and may ionise in a larger cell.", "r²SCAN": -0.37, "LAK": -0.45, "HSE06": -0.46}, {"member": "cell 2, site 75, In 56 (5 O)", "note": "Its form is shallow in r²SCAN, and may ionise in a larger cell.", "r²SCAN": -0.6, "HSE06": -0.72}, {"member": "cell 2, site 94, In 13 (5 O)", "note": "Its form is shallow in r²SCAN, and may ionise in a larger cell.", "r²SCAN": -0.39, "LAK": -0.44, "HSE06": -0.47}, {"member": "cell 2, site 94, In 30 (4 O)", "note": "Its form is shallow in r²SCAN, and may ionise in a larger cell.", "r²SCAN": -0.36, "LAK": -0.36, "HSE06": -0.44}, {"r²SCAN": -0.38, "LAK": -0.38, "HSE06": -0.44}, {"r²SCAN": -0.24}, {"member": "cell 3, site 150, In 13 (5 O)", "note": "Its form is shallow in r²SCAN, and may ionise in a larger cell.", "r²SCAN": -0.19, "LAK": -0.2, "HSE06": -0.28}, {"member": "cell 3, site 150, In 26 (4 O)", "note": "Its form is shallow in r²SCAN, and may ionise in a larger cell.", "r²SCAN": -0.82, "LAK": -0.88, "HSE06": -0.92}, {"member": "cell 3, site 85, In 18 (4 O)", "r²SCAN": -0.1, "LAK": -0.15, "HSE06": -0.1}, {"member": "cell 3, site 85, In 28 (3 O)", "r²SCAN": 0.18, "LAK": 0.17, "HSE06": 0.2}, {"member": "cell 3, site 87, In 15 (4 O)", "note": "Its form is shallow in r²SCAN, and may ionise in a larger cell.", "r²SCAN": -0.77, "LAK": -0.82, "HSE06": -0.9}, {"member": "cell 3, site 87, In 46 (5 O)", "note": "Its form is shallow in r²SCAN, and may ionise in a larger cell.", "r²SCAN": -0.39, "LAK": -0.45, "HSE06": -0.46}, {"r²SCAN": -0.07, "LAK": -0.09, "HSE06": -0.1}, {"LAK": -0.28, "HSE06": -0.28}, {"member": "cell 4, site 123, In 28 (4 O)", "note": "Its form is shallow in r²SCAN, and may ionise in a larger cell.", "r²SCAN": -0.52, "LAK": -0.6, "HSE06": -0.63}, {"member": "cell 4, site 123, In 30 (4 O)", "note": "Its form is shallow in r²SCAN, and may ionise in a larger cell.", "r²SCAN": -0.52, "LAK": -0.56, "HSE06": -0.64}, {"note": "Its form is shallow in r²SCAN, and may ionise in a larger cell.", "r²SCAN": -0.39, "LAK": -0.41, "HSE06": -0.47}, {"note": "Its form leaves a lasting rearrangement of the film. Its form lies over another that a wider search found at its site.", "r²SCAN": -0.14, "LAK": -0.16, "HSE06": -0.18}, {"note": "Its form leaves a lasting rearrangement of the film. Its form lies over another that a wider search found at its site.", "r²SCAN": -0.37, "LAK": -0.42, "HSE06": -0.44}, {"note": "Its form is shallow in r²SCAN, and may ionise in a larger cell. Its form leaves a lasting rearrangement of the film.", "r²SCAN": -0.17, "LAK": -0.21}, {"note": "Its form is shallow in r²SCAN, and may ionise in a larger cell. Its form leaves a lasting rearrangement of the film.", "r²SCAN": -0.35, "LAK": -0.4, "HSE06": -0.43}, {"r²SCAN": -0.01, "LAK": -0.01, "HSE06": 0.0}, {"LAK": -0.3, "HSE06": -0.29}, {"member": "cell 5, site 176, In 56 (4 O)", "r²SCAN": 0.08, "LAK": 0.1, "HSE06": 0.07}, {"member": "cell 5, site 78, In 34 (4 O)", "r²SCAN": -0.63}, {"member": "cell 5, site 95, In 25 (5 O)", "r²SCAN": -0.24, "HSE06": -0.29}, {"member": "cell 6, site 125, In 6 (3 O)", "note": "Its form is shallow in r²SCAN, and may ionise in a larger cell.", "r²SCAN": -0.3, "LAK": -0.33, "HSE06": -0.35}, {"LAK": -0.18, "HSE06": -0.15}, {"r²SCAN": -0.19, "HSE06": -0.23}, {"member": "cell 6, site 79, In 1 (3 O)", "r²SCAN": -0.28, "LAK": -0.28, "HSE06": -0.31}, {"member": "cell 6, site 79, In 26 (5 O)", "r²SCAN": 0.07, "LAK": 0.06, "HSE06": 0.05}, {"member": "cell 7, site 121, In 41 (4 O)", "note": "Its form leaves a lasting rearrangement of the film.", "LAK": -0.34, "HSE06": -0.31}, {"member": "cell 7, site 121, In 49 (3 O)", "note": "Its form leaves a lasting rearrangement of the film.", "r²SCAN": -0.08, "LAK": -0.12, "HSE06": -0.09}, {"member": "cell 7, site 128, In 10 (4 O)", "r²SCAN": 0.29, "LAK": 0.29}]}, {"quantity": "the In 3d shift of the most changed metal within 4 Å at charge +2, with the hole, in eV", "methods_and_checks": ["Plane-wave PAW DFT in VASP 6.6.1, with the potentials In_d, Ga_d_GW, Zn, O and H, at 450 eV, in a periodic amorphous cell of about 72 metal atoms, made self-consistent at the one k-point (¼, ¼, ¼). Each run begins with a rough one in PBEsol, which in a charged cell gives a BRMIX warning, as it starts from neutral atoms. Every run is a single point at a structure that r²SCAN relaxed in our DFT code, in a cell that a learned potential had quenched. A defect's structure is a minimum from a search about one site. It needn't be the lowest there, nor its charge the stable one. The cell has one defect for about 100 O, and a uniform background cancels any charge. Its O are matched to the perfect film's by the least movement, which also names any vacant site, and a distance from the defect is from the nearest of that site and its H. r²SCAN and LAK are meta-GGAs, and HSE06 is a screened hybrid. A shift is a core electron's binding energy, as XPS sees it, less its element's mean in the perfect cell. An initial-state shift has no hole, and is that of the depth of r²SCAN's 1s level, for the metals too. A shift with the hole comes from the cost in total energy of taking an electron from one atom's O 1s, In 3d, Ga 2p or Zn 2p shell and out of the cell, while the valence electrons relax, without spin, and the atoms and the other core electrons are held. That cost less the 1s level's depth is set against its mean over eight O, or two atoms of that metal, drawn at random from the perfect cell, and the difference is added to the initial-state shift. A defect's cell is aligned with the perfect one on the levels of the half of the atoms that lie furthest from the defect. The atoms described are any hydroxyl's O, the nearest metal to any H on metal and, where electrons are trapped, the nearby metal or pair of metals whose spheres gain most s electrons in r²SCAN. Beside an H, those must also match the metals that hold the electrons in our DFT code. If that leaves no O or no metal, the most changed one is added, which is that within 4 Å whose 1s level the defect moves most, up or down. In, Ga and Zn count as bonded to O within 2.65, 2.35 and 2.5 Å, and to H within 2.45, 2.2 and 2.25, and H to O within 1.3. An initial-state shift can have the wrong sign beside a defect: in our first 450 or so defects, r²SCAN's hole added 0.4 to 1.0 eV at a hydroxyl, and took 0.3 to 1.0 eV from a metal with trapped electrons, 0.2 ± 0.1 from a hydride's metal and 0.1 ± 0.2 from an O beside a vacancy. Beside a charged defect that was alone, with no free carriers, the shifts would be roughly 0.2 eV higher for each positive charge and lower for each negative one, which can be 100% of them, and that isn't added. The few drawn atoms leave the zero of the shifts with a hole unsure by about 0.04 eV, or 8% of a shift of 0.5 eV. In five defects' cells, a cutoff of 600 eV or four k-points moved r²SCAN's shifts by at most 0.01 eV, or 2% of their mean size. Between gases, such shifts were within about 5% of those of PySCF with all electrons, though each metal had only two or three gases. No larger cell was tried, and no second code has repeated a film. Against hydroxyls' measured O 1s shifts in eight crystalline hydroxides and oxyhydroxides, r²SCAN's were 14% (0.16 eV) off on average, mostly too small, which passes our bar of 25%. LAK's and HSE06's were 12% off. In amorphous InGaZnO₄, ZnGa₂O₄ and ZnAl₂O₄, seven separations of O 1s from a metal's line, less the same in that metal's own oxide, were 92% (0.23 eV) off in r²SCAN, which misses that bar, though the sources themselves scatter by 0.1 to 0.3 eV. The shifts of metal–metal bonds in GaSe and InSe had the right sign and were 33% too small, but are too few for a test. No shift at a vacancy or a hydride was checked."], "members": [{"note": "Its form lies over another that a wider search found at its site.", "r²SCAN": 0.96, "LAK": 1.01, "HSE06": 0.98}, {"r²SCAN": 0.41, "LAK": 0.43, "HSE06": 0.44}, {"member": "cell 1, site 137, In 55 (5 O)", "r²SCAN": 0.19, "LAK": 0.18, "HSE06": 0.19}, {"r²SCAN": 0.33, "LAK": 0.33, "HSE06": 0.35}, {"r²SCAN": 0.56, "LAK": 0.57, "HSE06": 0.61}, {"r²SCAN": 0.44, "LAK": 0.45, "HSE06": 0.47}, {"member": "cell 2, site 75, In 56 (5 O)", "note": "Its form leaves a lasting rearrangement of the film.", "r²SCAN": 0.18, "LAK": 0.16, "HSE06": 0.21}, {"member": "cell 2, site 77, In 12 (5 O)", "r²SCAN": 0.56, "LAK": 0.57, "HSE06": 0.58}, {"member": "cell 2, site 94, In 13 (5 O)", "note": "Its form leaves a lasting rearrangement of the film.", "r²SCAN": -0.07, "LAK": -0.09, "HSE06": -0.06}, {"r²SCAN": 0.59, "LAK": 0.59, "HSE06": 0.66}, {"member": "cell 3, site 150, In 26 (5 O)", "r²SCAN": 0.18, "LAK": 0.16, "HSE06": 0.21}, {"member": "cell 3, site 85, In 18 (4 O)", "note": "Its form lies over another that a wider search found at its site.", "r²SCAN": 0.66, "HSE06": 0.77}, {"member": "cell 3, site 85, from a later search, In 14 (4 O)", "r²SCAN": 0.09, "LAK": 0.07}, {"member": "cell 3, site 87, In 46 (5 O)", "HSE06": 0.29}, {"r²SCAN": 0.6, "LAK": 0.61}, {"member": "cell 4, site 123, In 28 (5 O)", "r²SCAN": 0.29, "LAK": 0.29, "HSE06": 0.32}, {"note": "Its form lies over another that a wider search found at its site.", "r²SCAN": 0.48, "LAK": 0.49, "HSE06": 0.54}, {"note": "Its form leaves a lasting rearrangement of the film. Its form relaxes to another structure in HSE06.", "r²SCAN": 0.19, "LAK": 0.2, "HSE06": 0.2}, {"member": "cell 5, site 176, In 47 (4 O)", "r²SCAN": 0.69, "HSE06": 0.76}, {"member": "cell 5, site 95, In 50 (5 O)", "note": "Its form leaves a lasting rearrangement of the film. Its form lies over another that a wider search found at its site.", "r²SCAN": -0.02, "LAK": -0.02, "HSE06": 0.0}, {"member": "cell 5, site 95, from a later search, In 7 (5 O)", "r²SCAN": 0.62}, {"member": "cell 6, site 125, In 49 (6 O)", "note": "Its form leaves a lasting rearrangement of the film.", "r²SCAN": -0.19, "LAK": -0.2}, {"r²SCAN": 0.7, "HSE06": 0.77}, {"member": "cell 6, site 79, from a later search, In 55 (5 O)", "note": "Its form leaves a lasting rearrangement of the film.", "r²SCAN": -0.17, "LAK": -0.19, "HSE06": -0.19}, {"member": "cell 7, site 121, In 41 (5 O)", "r²SCAN": 0.2, "LAK": 0.2, "HSE06": 0.2}, {"member": "cell 7, site 128, In 6 (5 O)", "r²SCAN": 0.37, "LAK": 0.37, "HSE06": 0.39}]}, {"quantity": "the O 1s shift of the most changed O within 4 Å at charge +2, with the hole, in eV", "methods_and_checks": ["Plane-wave PAW DFT in VASP 6.6.1, with the potentials In_d, Ga_d_GW, Zn, O and H, at 450 eV, in a periodic amorphous cell of about 72 metal atoms, made self-consistent at the one k-point (¼, ¼, ¼). Each run begins with a rough one in PBEsol, which in a charged cell gives a BRMIX warning, as it starts from neutral atoms. Every run is a single point at a structure that r²SCAN relaxed in our DFT code, in a cell that a learned potential had quenched. A defect's structure is a minimum from a search about one site. It needn't be the lowest there, nor its charge the stable one. The cell has one defect for about 100 O, and a uniform background cancels any charge. Its O are matched to the perfect film's by the least movement, which also names any vacant site, and a distance from the defect is from the nearest of that site and its H. r²SCAN and LAK are meta-GGAs, and HSE06 is a screened hybrid. A shift is a core electron's binding energy, as XPS sees it, less its element's mean in the perfect cell. An initial-state shift has no hole, and is that of the depth of r²SCAN's 1s level, for the metals too. A shift with the hole comes from the cost in total energy of taking an electron from one atom's O 1s, In 3d, Ga 2p or Zn 2p shell and out of the cell, while the valence electrons relax, without spin, and the atoms and the other core electrons are held. That cost less the 1s level's depth is set against its mean over eight O, or two atoms of that metal, drawn at random from the perfect cell, and the difference is added to the initial-state shift. A defect's cell is aligned with the perfect one on the levels of the half of the atoms that lie furthest from the defect. The atoms described are any hydroxyl's O, the nearest metal to any H on metal and, where electrons are trapped, the nearby metal or pair of metals whose spheres gain most s electrons in r²SCAN. Beside an H, those must also match the metals that hold the electrons in our DFT code. If that leaves no O or no metal, the most changed one is added, which is that within 4 Å whose 1s level the defect moves most, up or down. In, Ga and Zn count as bonded to O within 2.65, 2.35 and 2.5 Å, and to H within 2.45, 2.2 and 2.25, and H to O within 1.3. An initial-state shift can have the wrong sign beside a defect: in our first 450 or so defects, r²SCAN's hole added 0.4 to 1.0 eV at a hydroxyl, and took 0.3 to 1.0 eV from a metal with trapped electrons, 0.2 ± 0.1 from a hydride's metal and 0.1 ± 0.2 from an O beside a vacancy. Beside a charged defect that was alone, with no free carriers, the shifts would be roughly 0.2 eV higher for each positive charge and lower for each negative one, which can be 100% of them, and that isn't added. The few drawn atoms leave the zero of the shifts with a hole unsure by about 0.04 eV, or 8% of a shift of 0.5 eV. In five defects' cells, a cutoff of 600 eV or four k-points moved r²SCAN's shifts by at most 0.01 eV, or 2% of their mean size. Between gases, such shifts were within about 5% of those of PySCF with all electrons, though each metal had only two or three gases. No larger cell was tried, and no second code has repeated a film. Against hydroxyls' measured O 1s shifts in eight crystalline hydroxides and oxyhydroxides, r²SCAN's were 14% (0.16 eV) off on average, mostly too small, which passes our bar of 25%. LAK's and HSE06's were 12% off. In amorphous InGaZnO₄, ZnGa₂O₄ and ZnAl₂O₄, seven separations of O 1s from a metal's line, less the same in that metal's own oxide, were 92% (0.23 eV) off in r²SCAN, which misses that bar, though the sources themselves scatter by 0.1 to 0.3 eV. The shifts of metal–metal bonds in GaSe and InSe had the right sign and were 33% too small, but are too few for a test. No shift at a vacancy or a hydride was checked."], "members": [{"note": "Its form lies over another that a wider search found at its site.", "r²SCAN": 0.45, "LAK": 0.46, "HSE06": 0.44}, {"r²SCAN": 0.59, "LAK": 0.6, "HSE06": 0.6}, {"member": "cell 1, site 137, O 86 (In4)", "r²SCAN": 0.01, "LAK": 0.02, "HSE06": -0.01}, {"r²SCAN": -0.06, "LAK": -0.05, "HSE06": -0.06}, {"r²SCAN": 0.52, "LAK": 0.54, "HSE06": 0.55}, {"LAK": 0.69, "HSE06": 0.7}, {"member": "cell 2, site 75, O 110 (In3Ga)", "note": "Its form leaves a lasting rearrangement of the film.", "r²SCAN": 0.59, "LAK": 0.6, "HSE06": 0.62}, {"member": "cell 2, site 77, O 168 (In2GaZn)", "r²SCAN": 0.69, "LAK": 0.7, "HSE06": 0.73}, {"member": "cell 2, site 94, O 84 (In4)", "note": "Its form leaves a lasting rearrangement of the film.", "LAK": 0.28, "HSE06": 0.28}, {"r²SCAN": 0.63, "HSE06": 0.69}, {"member": "cell 3, site 150, O 82 (In3Zn)", "r²SCAN": -0.28, "HSE06": -0.3}, {"member": "cell 3, site 85, O 105 (In3)", "note": "Its form lies over another that a wider search found at its site.", "r²SCAN": 0.28, "LAK": 0.32, "HSE06": 0.3}, {"member": "cell 3, site 87, O 101 (In2GaZn)", "r²SCAN": 0.34, "LAK": 0.34, "HSE06": 0.31}, {"r²SCAN": 0.64}, {"member": "cell 4, site 123, O 124 (In3Zn)", "r²SCAN": 1.12, "LAK": 1.16, "HSE06": 1.19}, {"note": "Its form lies over another that a wider search found at its site.", "r²SCAN": 0.37, "LAK": 0.38, "HSE06": 0.43}, {"note": "Its form leaves a lasting rearrangement of the film."}, {"note": "Its form leaves a lasting rearrangement of the film. Its form relaxes to another structure in HSE06.", "r²SCAN": 0.41, "LAK": 0.41, "HSE06": 0.43}, {"note": "Its form leaves a lasting rearrangement of the film. Its form lies over another that a wider search found at its site. Its form relaxes to another structure in HSE06.", "r²SCAN": 0.31, "LAK": 0.3, "HSE06": 0.3}, {"r²SCAN": 0.14, "LAK": 0.15, "HSE06": 0.18}, {"member": "cell 5, site 78, O 138 (In3Zn)", "note": "Its form lies over another that a wider search found at its site.", "r²SCAN": 0.46, "LAK": 0.47, "HSE06": 0.47}, {"member": "cell 5, site 95, O 171 (In2GaZn)", "note": "Its form leaves a lasting rearrangement of the film. Its form lies over another that a wider search found at its site.", "r²SCAN": 0.28, "LAK": 0.3, "HSE06": 0.28}, {"member": "cell 5, site 95, from a later search, O 120 (In3)", "r²SCAN": 0.45, "LAK": 0.46, "HSE06": 0.49}, {"member": "cell 6, site 122, O 146 (In3Zn)", "r²SCAN": -0.02, "LAK": -0.04, "HSE06": -0.06}, {"member": "cell 6, site 125, O 100 (In3)", "note": "Its form leaves a lasting rearrangement of the film.", "r²SCAN": -0.5, "LAK": -0.48, "HSE06": -0.55}, {"r²SCAN": 0.42, "LAK": 0.44, "HSE06": 0.43}, {"member": "cell 6, site 79, O 87 (In4)", "note": "Its form lies over another that a wider search found at its site.", "r²SCAN": -0.21, "LAK": -0.24, "HSE06": -0.23}, {"member": "cell 6, site 79, from a later search, O 136 (In2)", "note": "Its form leaves a lasting rearrangement of the film.", "r²SCAN": -1.05, "LAK": -1.03, "HSE06": -1.12}, {"note": "Its form leaves a lasting rearrangement of the film.", "r²SCAN": 0.62, "HSE06": 0.64}, {"member": "cell 7, site 121, O 124 (In3)", "r²SCAN": -0.21, "LAK": -0.2}, {"member": "cell 7, site 128, O 119 (In4)", "r²SCAN": 0.19, "LAK": 0.21}, {"member": "cell 7, site 153, O 100 (InGaZn)", "r²SCAN": 0.36, "LAK": 0.39, "HSE06": 0.35}]}, {"quantity": "the O 1s shift of the most changed O within 4 Å at charge 0, with the hole, in eV", "methods_and_checks": ["Plane-wave PAW DFT in VASP 6.6.1, with the potentials In_d, Ga_d_GW, Zn, O and H, at 450 eV, in a periodic amorphous cell of about 72 metal atoms, made self-consistent at the one k-point (¼, ¼, ¼). Each run begins with a rough one in PBEsol, which in a charged cell gives a BRMIX warning, as it starts from neutral atoms. Every run is a single point at a structure that r²SCAN relaxed in our DFT code, in a cell that a learned potential had quenched. A defect's structure is a minimum from a search about one site. It needn't be the lowest there, nor its charge the stable one. The cell has one defect for about 100 O, and a uniform background cancels any charge. Its O are matched to the perfect film's by the least movement, which also names any vacant site, and a distance from the defect is from the nearest of that site and its H. r²SCAN and LAK are meta-GGAs, and HSE06 is a screened hybrid. A shift is a core electron's binding energy, as XPS sees it, less its element's mean in the perfect cell. An initial-state shift has no hole, and is that of the depth of r²SCAN's 1s level, for the metals too. A shift with the hole comes from the cost in total energy of taking an electron from one atom's O 1s, In 3d, Ga 2p or Zn 2p shell and out of the cell, while the valence electrons relax, without spin, and the atoms and the other core electrons are held. That cost less the 1s level's depth is set against its mean over eight O, or two atoms of that metal, drawn at random from the perfect cell, and the difference is added to the initial-state shift. A defect's cell is aligned with the perfect one on the levels of the half of the atoms that lie furthest from the defect. The atoms described are any hydroxyl's O, the nearest metal to any H on metal and, where electrons are trapped, the nearby metal or pair of metals whose spheres gain most s electrons in r²SCAN. Beside an H, those must also match the metals that hold the electrons in our DFT code. If that leaves no O or no metal, the most changed one is added, which is that within 4 Å whose 1s level the defect moves most, up or down. In, Ga and Zn count as bonded to O within 2.65, 2.35 and 2.5 Å, and to H within 2.45, 2.2 and 2.25, and H to O within 1.3. An initial-state shift can have the wrong sign beside a defect: in our first 450 or so defects, r²SCAN's hole added 0.4 to 1.0 eV at a hydroxyl, and took 0.3 to 1.0 eV from a metal with trapped electrons, 0.2 ± 0.1 from a hydride's metal and 0.1 ± 0.2 from an O beside a vacancy. Beside a charged defect that was alone, with no free carriers, the shifts would be roughly 0.2 eV higher for each positive charge and lower for each negative one, which can be 100% of them, and that isn't added. The few drawn atoms leave the zero of the shifts with a hole unsure by about 0.04 eV, or 8% of a shift of 0.5 eV. In five defects' cells, a cutoff of 600 eV or four k-points moved r²SCAN's shifts by at most 0.01 eV, or 2% of their mean size. Between gases, such shifts were within about 5% of those of PySCF with all electrons, though each metal had only two or three gases. No larger cell was tried, and no second code has repeated a film. Against hydroxyls' measured O 1s shifts in eight crystalline hydroxides and oxyhydroxides, r²SCAN's were 14% (0.16 eV) off on average, mostly too small, which passes our bar of 25%. LAK's and HSE06's were 12% off. In amorphous InGaZnO₄, ZnGa₂O₄ and ZnAl₂O₄, seven separations of O 1s from a metal's line, less the same in that metal's own oxide, were 92% (0.23 eV) off in r²SCAN, which misses that bar, though the sources themselves scatter by 0.1 to 0.3 eV. The shifts of metal–metal bonds in GaSe and InSe had the right sign and were 33% too small, but are too few for a test. No shift at a vacancy or a hydride was checked."], "members": [{"note": "Its form is shallow in r²SCAN, and may ionise in a larger cell.", "r²SCAN": 0.55, "LAK": 0.51, "HSE06": 0.52}, {"r²SCAN": 0.08, "LAK": 0.06, "HSE06": 0.07}, {"r²SCAN": 0.2, "LAK": 0.17, "HSE06": 0.18}, {"note": "Its form is shallow in r²SCAN, and may ionise in a larger cell.", "r²SCAN": 0.37, "LAK": 0.35, "HSE06": 0.33}, {"member": "cell 2, site 75, O 150 (In3)", "note": "Its form is shallow in r²SCAN, and may ionise in a larger cell.", "r²SCAN": -0.5, "LAK": -0.55, "HSE06": -0.56}, {"member": "cell 2, site 94, O 158 (In3)", "note": "Its form is shallow in r²SCAN, and may ionise in a larger cell.", "r²SCAN": -0.57, "LAK": -0.61, "HSE06": -0.61}, {"r²SCAN": -0.17, "LAK": -0.2, "HSE06": -0.19}, {"member": "cell 3, site 150, O 118 (In4)", "note": "Its form is shallow in r²SCAN, and may ionise in a larger cell.", "r²SCAN": -0.36, "LAK": -0.4, "HSE06": -0.39}, {"member": "cell 3, site 85, O 105 (In4)", "r²SCAN": 0.1, "LAK": 0.08, "HSE06": 0.1}, {"member": "cell 3, site 87, O 160 (In3Zn)", "note": "Its form is shallow in r²SCAN, and may ionise in a larger cell.", "r²SCAN": -0.29, "LAK": -0.39, "HSE06": -0.38}, {"r²SCAN": 0.53, "LAK": 0.52, "HSE06": 0.55}, {"member": "cell 4, site 123, O 124 (In2Zn2)", "note": "Its form is shallow in r²SCAN, and may ionise in a larger cell.", "r²SCAN": 0.29, "HSE06": 0.23}, {"note": "Its form is shallow in r²SCAN, and may ionise in a larger cell.", "r²SCAN": 0.46, "LAK": 0.44, "HSE06": 0.47}, {"note": "Its form leaves a lasting rearrangement of the film. Its form lies over another that a wider search found at its site.", "r²SCAN": 0.49, "LAK": 0.47, "HSE06": 0.5}, {"note": "Its form is shallow in r²SCAN, and may ionise in a larger cell. Its form leaves a lasting rearrangement of the film.", "r²SCAN": 0.05, "LAK": 0.01, "HSE06": 0.03}, {"r²SCAN": -0.12}, {"member": "cell 5, site 176, O 132 (In3Ga)", "r²SCAN": 0.66, "LAK": 0.63}, {"member": "cell 5, site 78, O 99 (In2Zn)", "r²SCAN": -0.45, "LAK": -0.49, "HSE06": -0.51}, {"member": "cell 5, site 95, O 115 (InGaZn)", "r²SCAN": 0.46, "LAK": 0.47, "HSE06": 0.45}, {"member": "cell 6, site 122, O 92 (In2Ga)", "note": "Its form is shallow in r²SCAN, and may ionise in a larger cell.", "r²SCAN": -0.33, "LAK": -0.37, "HSE06": -0.4}, {"member": "cell 6, site 125, O 135 (In4)", "note": "Its form is shallow in r²SCAN, and may ionise in a larger cell.", "r²SCAN": -0.38, "LAK": -0.4, "HSE06": -0.42}, {"r²SCAN": 0.01, "LAK": 0.01, "HSE06": -0.02}, {"member": "cell 6, site 79, O 143 (In3)", "r²SCAN": 0.08, "LAK": 0.07, "HSE06": 0.08}, {"note": "Its form leaves a lasting rearrangement of the film. Its form relaxes to another structure in HSE06.", "r²SCAN": -0.07, "LAK": -0.07, "HSE06": -0.07}, {"note": "Its form leaves a lasting rearrangement of the film.", "r²SCAN": 0.04, "LAK": 0.02, "HSE06": 0.04}, {"member": "cell 7, site 128, O 103 (InGaZn)", "r²SCAN": 0.33, "LAK": 0.33, "HSE06": 0.3}]}, {"quantity": "the Ga 2p shift of a metal with a share of the trapped electrons at charge 0, with the hole, in eV", "methods_and_checks": ["Plane-wave PAW DFT in VASP 6.6.1, with the potentials In_d, Ga_d_GW, Zn, O and H, at 450 eV, in a periodic amorphous cell of about 72 metal atoms, made self-consistent at the one k-point (¼, ¼, ¼). Each run begins with a rough one in PBEsol, which in a charged cell gives a BRMIX warning, as it starts from neutral atoms. Every run is a single point at a structure that r²SCAN relaxed in our DFT code, in a cell that a learned potential had quenched. A defect's structure is a minimum from a search about one site. It needn't be the lowest there, nor its charge the stable one. The cell has one defect for about 100 O, and a uniform background cancels any charge. Its O are matched to the perfect film's by the least movement, which also names any vacant site, and a distance from the defect is from the nearest of that site and its H. r²SCAN and LAK are meta-GGAs, and HSE06 is a screened hybrid. A shift is a core electron's binding energy, as XPS sees it, less its element's mean in the perfect cell. An initial-state shift has no hole, and is that of the depth of r²SCAN's 1s level, for the metals too. A shift with the hole comes from the cost in total energy of taking an electron from one atom's O 1s, In 3d, Ga 2p or Zn 2p shell and out of the cell, while the valence electrons relax, without spin, and the atoms and the other core electrons are held. That cost less the 1s level's depth is set against its mean over eight O, or two atoms of that metal, drawn at random from the perfect cell, and the difference is added to the initial-state shift. A defect's cell is aligned with the perfect one on the levels of the half of the atoms that lie furthest from the defect. The atoms described are any hydroxyl's O, the nearest metal to any H on metal and, where electrons are trapped, the nearby metal or pair of metals whose spheres gain most s electrons in r²SCAN. Beside an H, those must also match the metals that hold the electrons in our DFT code. If that leaves no O or no metal, the most changed one is added, which is that within 4 Å whose 1s level the defect moves most, up or down. In, Ga and Zn count as bonded to O within 2.65, 2.35 and 2.5 Å, and to H within 2.45, 2.2 and 2.25, and H to O within 1.3. An initial-state shift can have the wrong sign beside a defect: in our first 450 or so defects, r²SCAN's hole added 0.4 to 1.0 eV at a hydroxyl, and took 0.3 to 1.0 eV from a metal with trapped electrons, 0.2 ± 0.1 from a hydride's metal and 0.1 ± 0.2 from an O beside a vacancy. Beside a charged defect that was alone, with no free carriers, the shifts would be roughly 0.2 eV higher for each positive charge and lower for each negative one, which can be 100% of them, and that isn't added. The few drawn atoms leave the zero of the shifts with a hole unsure by about 0.04 eV, or 8% of a shift of 0.5 eV. In five defects' cells, a cutoff of 600 eV or four k-points moved r²SCAN's shifts by at most 0.01 eV, or 2% of their mean size. Between gases, such shifts were within about 5% of those of PySCF with all electrons, though each metal had only two or three gases. No larger cell was tried, and no second code has repeated a film. Against hydroxyls' measured O 1s shifts in eight crystalline hydroxides and oxyhydroxides, r²SCAN's were 14% (0.16 eV) off on average, mostly too small, which passes our bar of 25%. LAK's and HSE06's were 12% off. In amorphous InGaZnO₄, ZnGa₂O₄ and ZnAl₂O₄, seven separations of O 1s from a metal's line, less the same in that metal's own oxide, were 92% (0.23 eV) off in r²SCAN, which misses that bar, though the sources themselves scatter by 0.1 to 0.3 eV. The shifts of metal–metal bonds in GaSe and InSe had the right sign and were 33% too small, but are too few for a test. No shift at a vacancy or a hydride was checked."], "members": [{"note": "Its form is shallow in r²SCAN, and may ionise in a larger cell.", "r²SCAN": -0.77, "LAK": -0.85, "HSE06": -0.85}, {"member": "cell 5, site 176, Ga 63 (3 O)", "r²SCAN": 0.05, "LAK": 0.02, "HSE06": 0.07}, {"member": "cell 5, site 78, Ga 65 (3 O)", "r²SCAN": -0.61, "LAK": -0.66, "HSE06": -0.64}, {"member": "cell 5, site 95, Ga 60 (3 O)", "r²SCAN": -0.37, "LAK": -0.38, "HSE06": -0.37}, {"member": "cell 6, site 122, Ga 62 (3 O)", "note": "Its form is shallow in r²SCAN, and may ionise in a larger cell.", "r²SCAN": -0.7, "LAK": -0.79, "HSE06": -0.81}, {"note": "Its form leaves a lasting rearrangement of the film. Its form relaxes to another structure in HSE06.", "r²SCAN": -0.47, "LAK": -0.48, "HSE06": -0.51}, {"member": "cell 7, site 128, Ga 65 (3 O)", "r²SCAN": 0.14, "LAK": 0.14, "HSE06": 0.16}], "agreement": {"margin": 0.05, "all methods": {"on_each_member's_sign": {"agree": 6, "disagree": 0, "too_close_to_tell": 1}, "on_each_pair's_order": {"agree": 20, "disagree": 0, "too_close_to_tell": 1}}, "LAK against r²SCAN": {"on_each_member's_sign": {"agree": 6, "disagree": 0, "too_close_to_tell": 1}, "on_each_pair's_order": {"agree": 21, "disagree": 0}, "mean_difference": -0.0386, "mean_absolute_difference_as_percent_of_the_mean_size": 8.7, "mean_absolute_difference_in_changes_between_members_as_percent_of_their_mean_size": 10.1}, "HSE06 against r²SCAN": {"on_each_member's_sign": {"agree": 6, "disagree": 0, "too_close_to_tell": 1}, "on_each_pair's_order": {"agree": 20, "disagree": 0, "too_close_to_tell": 1}, "mean_difference": -0.0314, "mean_absolute_difference_as_percent_of_the_mean_size": 9.6, "mean_absolute_difference_in_changes_between_members_as_percent_of_their_mean_size": 14.1}}}, {"quantity": "the Zn 2p shift of the most changed metal within 4 Å at charge +2, with the hole, in eV", "methods_and_checks": ["Plane-wave PAW DFT in VASP 6.6.1, with the potentials In_d, Ga_d_GW, Zn, O and H, at 450 eV, in a periodic amorphous cell of about 72 metal atoms, made self-consistent at the one k-point (¼, ¼, ¼). Each run begins with a rough one in PBEsol, which in a charged cell gives a BRMIX warning, as it starts from neutral atoms. Every run is a single point at a structure that r²SCAN relaxed in our DFT code, in a cell that a learned potential had quenched. A defect's structure is a minimum from a search about one site. It needn't be the lowest there, nor its charge the stable one. The cell has one defect for about 100 O, and a uniform background cancels any charge. Its O are matched to the perfect film's by the least movement, which also names any vacant site, and a distance from the defect is from the nearest of that site and its H. r²SCAN and LAK are meta-GGAs, and HSE06 is a screened hybrid. A shift is a core electron's binding energy, as XPS sees it, less its element's mean in the perfect cell. An initial-state shift has no hole, and is that of the depth of r²SCAN's 1s level, for the metals too. A shift with the hole comes from the cost in total energy of taking an electron from one atom's O 1s, In 3d, Ga 2p or Zn 2p shell and out of the cell, while the valence electrons relax, without spin, and the atoms and the other core electrons are held. That cost less the 1s level's depth is set against its mean over eight O, or two atoms of that metal, drawn at random from the perfect cell, and the difference is added to the initial-state shift. A defect's cell is aligned with the perfect one on the levels of the half of the atoms that lie furthest from the defect. The atoms described are any hydroxyl's O, the nearest metal to any H on metal and, where electrons are trapped, the nearby metal or pair of metals whose spheres gain most s electrons in r²SCAN. Beside an H, those must also match the metals that hold the electrons in our DFT code. If that leaves no O or no metal, the most changed one is added, which is that within 4 Å whose 1s level the defect moves most, up or down. In, Ga and Zn count as bonded to O within 2.65, 2.35 and 2.5 Å, and to H within 2.45, 2.2 and 2.25, and H to O within 1.3. An initial-state shift can have the wrong sign beside a defect: in our first 450 or so defects, r²SCAN's hole added 0.4 to 1.0 eV at a hydroxyl, and took 0.3 to 1.0 eV from a metal with trapped electrons, 0.2 ± 0.1 from a hydride's metal and 0.1 ± 0.2 from an O beside a vacancy. Beside a charged defect that was alone, with no free carriers, the shifts would be roughly 0.2 eV higher for each positive charge and lower for each negative one, which can be 100% of them, and that isn't added. The few drawn atoms leave the zero of the shifts with a hole unsure by about 0.04 eV, or 8% of a shift of 0.5 eV. In five defects' cells, a cutoff of 600 eV or four k-points moved r²SCAN's shifts by at most 0.01 eV, or 2% of their mean size. Between gases, such shifts were within about 5% of those of PySCF with all electrons, though each metal had only two or three gases. No larger cell was tried, and no second code has repeated a film. Against hydroxyls' measured O 1s shifts in eight crystalline hydroxides and oxyhydroxides, r²SCAN's were 14% (0.16 eV) off on average, mostly too small, which passes our bar of 25%. LAK's and HSE06's were 12% off. In amorphous InGaZnO₄, ZnGa₂O₄ and ZnAl₂O₄, seven separations of O 1s from a metal's line, less the same in that metal's own oxide, were 92% (0.23 eV) off in r²SCAN, which misses that bar, though the sources themselves scatter by 0.1 to 0.3 eV. The shifts of metal–metal bonds in GaSe and InSe had the right sign and were 33% too small, but are too few for a test. No shift at a vacancy or a hydride was checked."], "members": [{"note": "Its form leaves a lasting rearrangement of the film."}, {"note": "Its form leaves a lasting rearrangement of the film. Its form lies over another that a wider search found at its site. Its form relaxes to another structure in HSE06.", "r²SCAN": 0.59, "LAK": 0.56, "HSE06": 0.62}, {"member": "cell 5, site 78, Zn 67 (5 O)", "note": "Its form lies over another that a wider search found at its site.", "r²SCAN": 0.63, "HSE06": 0.69}, {"member": "cell 6, site 122, Zn 68 (4 O)", "r²SCAN": 0.36, "LAK": 0.39, "HSE06": 0.38}, {"member": "cell 7, site 153, Zn 69 (4 O)", "r²SCAN": 0.04, "LAK": 0.05, "HSE06": 0.03}]}, {"quantity": "the Ga 2p shift of the most changed metal within 4 Å at charge +2, with the hole, in eV", "methods_and_checks": ["Plane-wave PAW DFT in VASP 6.6.1, with the potentials In_d, Ga_d_GW, Zn, O and H, at 450 eV, in a periodic amorphous cell of about 72 metal atoms, made self-consistent at the one k-point (¼, ¼, ¼). Each run begins with a rough one in PBEsol, which in a charged cell gives a BRMIX warning, as it starts from neutral atoms. Every run is a single point at a structure that r²SCAN relaxed in our DFT code, in a cell that a learned potential had quenched. A defect's structure is a minimum from a search about one site. It needn't be the lowest there, nor its charge the stable one. The cell has one defect for about 100 O, and a uniform background cancels any charge. Its O are matched to the perfect film's by the least movement, which also names any vacant site, and a distance from the defect is from the nearest of that site and its H. r²SCAN and LAK are meta-GGAs, and HSE06 is a screened hybrid. A shift is a core electron's binding energy, as XPS sees it, less its element's mean in the perfect cell. An initial-state shift has no hole, and is that of the depth of r²SCAN's 1s level, for the metals too. A shift with the hole comes from the cost in total energy of taking an electron from one atom's O 1s, In 3d, Ga 2p or Zn 2p shell and out of the cell, while the valence electrons relax, without spin, and the atoms and the other core electrons are held. That cost less the 1s level's depth is set against its mean over eight O, or two atoms of that metal, drawn at random from the perfect cell, and the difference is added to the initial-state shift. A defect's cell is aligned with the perfect one on the levels of the half of the atoms that lie furthest from the defect. The atoms described are any hydroxyl's O, the nearest metal to any H on metal and, where electrons are trapped, the nearby metal or pair of metals whose spheres gain most s electrons in r²SCAN. Beside an H, those must also match the metals that hold the electrons in our DFT code. If that leaves no O or no metal, the most changed one is added, which is that within 4 Å whose 1s level the defect moves most, up or down. In, Ga and Zn count as bonded to O within 2.65, 2.35 and 2.5 Å, and to H within 2.45, 2.2 and 2.25, and H to O within 1.3. An initial-state shift can have the wrong sign beside a defect: in our first 450 or so defects, r²SCAN's hole added 0.4 to 1.0 eV at a hydroxyl, and took 0.3 to 1.0 eV from a metal with trapped electrons, 0.2 ± 0.1 from a hydride's metal and 0.1 ± 0.2 from an O beside a vacancy. Beside a charged defect that was alone, with no free carriers, the shifts would be roughly 0.2 eV higher for each positive charge and lower for each negative one, which can be 100% of them, and that isn't added. The few drawn atoms leave the zero of the shifts with a hole unsure by about 0.04 eV, or 8% of a shift of 0.5 eV. In five defects' cells, a cutoff of 600 eV or four k-points moved r²SCAN's shifts by at most 0.01 eV, or 2% of their mean size. Between gases, such shifts were within about 5% of those of PySCF with all electrons, though each metal had only two or three gases. No larger cell was tried, and no second code has repeated a film. Against hydroxyls' measured O 1s shifts in eight crystalline hydroxides and oxyhydroxides, r²SCAN's were 14% (0.16 eV) off on average, mostly too small, which passes our bar of 25%. LAK's and HSE06's were 12% off. In amorphous InGaZnO₄, ZnGa₂O₄ and ZnAl₂O₄, seven separations of O 1s from a metal's line, less the same in that metal's own oxide, were 92% (0.23 eV) off in r²SCAN, which misses that bar, though the sources themselves scatter by 0.1 to 0.3 eV. The shifts of metal–metal bonds in GaSe and InSe had the right sign and were 33% too small, but are too few for a test. No shift at a vacancy or a hydride was checked."], "members": [{"member": "cell 6, site 79, Ga 63 (4 O)", "note": "Its form lies over another that a wider search found at its site.", "r²SCAN": 0.36, "LAK": 0.38, "HSE06": 0.4}, {"note": "Its form leaves a lasting rearrangement of the film.", "r²SCAN": 0.38, "LAK": 0.37, "HSE06": 0.39}], "agreement": {"margin": 0.05, "all methods": {"on_each_member's_sign": {"agree": 2, "disagree": 0}, "on_each_pair's_order": {"agree": 0, "disagree": 0, "too_close_to_tell": 1}}, "LAK against r²SCAN": {"on_each_member's_sign": {"agree": 2, "disagree": 0}, "on_each_pair's_order": {"agree": 0, "disagree": 0, "too_close_to_tell": 1}, "mean_difference": 0.005, "mean_absolute_difference_as_percent_of_the_mean_size": 4.1, "mean_absolute_difference_in_changes_between_members_as_percent_of_their_mean_size": null}, "HSE06 against r²SCAN": {"on_each_member's_sign": {"agree": 2, "disagree": 0}, "on_each_pair's_order": {"agree": 0, "disagree": 0, "too_close_to_tell": 1}, "mean_difference": 0.025, "mean_absolute_difference_as_percent_of_the_mean_size": 6.8, "mean_absolute_difference_in_changes_between_members_as_percent_of_their_mean_size": null}}}]}